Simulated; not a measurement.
{"formula": "C6H8Na2O11S2", "space_group": "P-1", "property": "effective masses", "method": {"name": "r²SCAN+rVV10 without spin–orbit coupling or phonons, as the bare bands' conductivity masses, averaged over each edge's carriers at 300 K", "program": "The DFT code and BoltzTraP2 26.3.1"}, "notes": ["A carrier's mass is the harmonic mean over directions.", "The distance to the next band is the least at one k-point, among the states within 0.1 eV of the edge.", "Values are capped at 50 mₑ. A heavier mass is only rough, and the interpolation's noise can make it far too light.", "Coordinates of k are in the reciprocal axes of the conventional cell.", "The remaining notes are on the crystal's structure and ground state.", "The gap in r²SCAN+rVV10 is typically 20 to 30% too narrow, by our tests."], "caution": "Some of these results are doubtful; see the notes after them.", "structure": {"cell": {"a": 6.86, "b": 9.11, "c": 10.368, "alpha": 68.68, "beta": 78.43, "gamma": 68.11}, "sites": [["Na", "2i", 0.0826, 0.2823, 0.2283], ["Na", "2i", 0.2682, 0.5496, 0.328], ["H", "2i", 0.0833, 0.8047, 0.4655], ["H", "2i", 0.2221, 0.0187, 0.5242], ["H", "2i", 0.2025, 0.92, 0.2482], ["H", "2i", 0.2337, 0.1985, 0.4831], ["H", "2i", 0.2438, 0.676, 0.0518], ["H", "2i", 0.2604, 0.3967, 0.9246], ["H", "2i", 0.3279, 0.7421, 0.4644], ["H", "2i", 0.3786, 0.0555, 0.6589], ["C", "2i", 0.231, 0.0301, 0.0441], ["C", "2i", 0.2443, 0.1795, 0.9441], ["C", "2i", 0.2634, 0.8913, 0.0033], ["C", "2i", 0.2874, 0.1894, 0.804], ["C", "2i", 0.3325, 0.0493, 0.7659], ["C", "2i", 0.3202, 0.9014, 0.8634], ["O", "2i", 0.0395, 0.4849, 0.6852], ["O", "2i", 0.1735, 0.1313, 0.459], ["O", "2i", 0.179, 0.0311, 0.1766], ["O", "2i", 0.214, 0.7703, 0.4082], ["O", "2i", 0.2083, 0.3087, 0.9906], ["O", "2i", 0.2502, 0.6294, 0.9045], ["O", "2i", 0.2693, 0.8123, 0.6661], ["O", "2i", 0.2396, 0.752, 0.1014], ["O", "2i", 0.3216, 0.343, 0.5424], ["O", "2i", 0.399, 0.4527, 0.702], ["O", "2i", 0.409, 0.3488, 0.2126], ["S", "2i", 0.2614, 0.3815, 0.6735], ["S", "2i", 0.3637, 0.7359, 0.7997]], "relaxed_in": "r²SCAN+rVV10", "starting_structure": "a measured one from the Crystallography Open Database"}, "values": {"electron_mass_mₑ": 6.1, "electron_masses_by_direction_mₑ": {"at 16° from [110]": 2.9, "along [1−10]": 6.9, "normal to the ab plane": "over 50"}, "electron_density_of_states_mass_mₑ": 6.5, "effective_density_of_conduction_states_at_300_K_per_cm3": 4.2e+20, "conduction_bottom_at": "zone-boundary point k = (0.5, 0, 0)", "distance_to_the_next_conduction_band_eV": 0.17, "hole_mass_mₑ": 6.5, "hole_masses_by_direction_mₑ": {"along a": 2.3, "at 19° from the normal to the ac plane": 38, "normal to the ab plane": "over 50"}, "hole_density_of_states_mass_mₑ": 7.7, "effective_density_of_valence_states_at_300_K_per_cm3": 5.4e+20, "valence_top_at": "Γ", "distance_to_the_next_valence_band_eV": 0.52}, "ground_state": {"method": "r²SCAN+rVV10", "program": "dft", "energy_above_hull_meV_per_atom": 132, "magnetic_order": "none"}, "notes_on_the_results": {"notes": ["Electrons, whose edge lies at the zone-boundary point k = (0.5, 0, 0): 2.90 mₑ at 16° from [110], 6.88 along [1−10] and 450 normal to the ab plane, with a harmonic mean of 6.10. Their density-of-states mass, with all bands and valleys, is 6.54 mₑ. At the edge's own wavevector, the next band lies 0.30 eV higher. Among the states within 0.1 eV of the edge, that vertical distance falls to about 0.17 eV.", "Holes, whose edge lies at Γ: 2.30 mₑ along a, 37.8 at 19° from the normal to the ac plane and 5800 normal to the ab plane, with a harmonic mean of 6.51. Their density-of-states mass, with all bands and valleys, is 7.74 mₑ. At the edge's own wavevector, the next band lies 0.73 eV lower. Among the states within 0.1 eV of the edge, that vertical distance falls to about 0.52 eV."], "on_the_method": {"known_error": "We have no test on bands as narrow as its electrons' and holes', whose masses depend strongly on the functional, and whose real carriers often hop as small polarons."}}, "run_times": {"this_property": ["r²SCAN+rVV10 single point with band energies, 5 runs (58 atoms, 18 k-points): from 7 s (bands at 1 k-point) to 62 s (bands at 320 k-points) on 16 vCPUs (AMD EPYC), summing to 3.1 min.", "BoltzTraP2, band interpolation and Boltzmann transport (58 atoms, 4 bands, 318 irreducible k-points): 2 s on 4 vCPUs (AMD EPYC).", "Together these used 49 vCPU-minutes."]}}